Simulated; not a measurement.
{"formula": "Cu2MoS4", "space_group": "P-42m", "property": "point defect", "of": {"defect": "Tm on Cu's site"}, "method": {"name": "r²SCAN+rVV10 supercell at one k-point, searched from several starting structures in PBEsol, corrected for its size, and set against HSE06's band edges, with the 4f electrons of Tm held in the core, as many as Tm³⁺ has", "program": "VASP 6.6.1, with our DFT code for the band edges and the permittivity, and pydefect 0.10.1 for the correction", "known_error": "This sort of defect wasn't checked systematically, but donors' levels deeper than 0.1 eV were 0.4 eV from measured ones on average, and anion vacancies' 0.6 eV; any level at which the 4f shell of Tm gains or loses an electron is missing, and so is any charge that needs one; formation energies were 0.5 eV off for Schottky and Frenkel pairs, nearly all in halides, and a like calculation of neutral oxygen vacancies was 0.8 eV off."}, "notes": ["Charges from +2 to 0 were calculated, in a supercell of 56 atoms whose images lie 10.7 Å apart. There, at one mean-value k-point, away from Γ, VASP relaxed 14 defect structures with PBEsol, and then, with r²SCAN+rVV10, the best at each charge that the defect held. A relaxation stops, often at its first step in the second functional, once it is predicted to gain under 4 meV more in the first or 8 meV in the second, and that gain is counted. One that runs out of steps may have up to 50 meV left. The size correction (after Kumagai and Oba) uses a static permittivity of 5.0 to 7.7 by axis.", "Each charge's spin was chosen at a k-point that splits degenerate levels, and in PBEsol unless another came close there, so a higher one may be the true one. Only the nearest neighbours are listed, so longer bonds may be left out.", "The remaining notes are on the crystal's structure and ground state.", "r²SCAN+rVV10 puts Cu's and Ag's filled d levels too high, so such a compound's gap is typically 0.6 to 1.1 eV too narrow, and can close."], "caution": "Some of these results are doubtful; see the notes after them.", "structure": {"cell": {"a": 5.36, "c": 5.166}, "sites": [["Cu", "2e", 0.5, 0, 0], ["Mo", "1a", 0, 0, 0], ["S", "4n", 0.2404, 0.2404, 0.2494]], "relaxed_in": "r²SCAN+rVV10", "starting_structure": "a calculated one from the Alexandria database"}, "values": {"host_band_gap_eV": 1.83, "stable_charges": [2, 1, 0], "further_charges_may_be_stable": true, "transition_levels": [{"charges": "+2/+1", "above_valence_band_eV": 0.65, "below_conduction_band_eV": 1.17}, {"charges": "+1/0", "above_valence_band_eV": 1.46, "below_conduction_band_eV": 0.37}], "formation_energy_with_fermi_level_at_valence_band_top_eV": {"+2": 1.59, "+1": 2.25, "0": 3.71}, "formation_energy_with_fermi_level_in_mid_gap_eV": 3.16, "growth_for_these_energies": {"favours_the_defect": "most", "chemical_potentials_from_elements_at_0_K_eV": {"Tm": -5.61, "Cu": -0.3}, "in_equilibrium_with": ["the phases into which the crystal would decompose, in its place", "solid CuS from our own calculations", "solid TmCuS₂ from the Materials Project"]}, "unpaired_electrons_outside_4f_shells": {"+2": 0, "+1": 1, "0": 2}, "capture_of_a_carrier": {"charge_before": 2, "captures": "electron", "zero_phonon_line_eV": 1.17, "relaxation_energy_eV": 0.13, "mean_phonon_energy_meV": 31, "huang_rhys_factor": 4.0, "classical_barrier_to_nonradiative_capture_eV": 2.18, "emission_peak_if_radiative_eV": 1.05, "emission_width_at_300_K_eV": 0.2}}, "ground_state": {"method": "r²SCAN+rVV10", "program": "our DFT code", "energy_above_hull_meV_per_atom": 75, "magnetic_order": "none"}, "notes_on_the_results": {"notes": ["Aligned by the mean electrostatic potential, HSE06's valence-band top lies 0.49 eV below r²SCAN+rVV10's, and its conduction-band bottom 0.18 eV above r²SCAN+rVV10's, whose gap is 1.16 eV with the supercell's settings. Unless it is said below, a deep level stays put while those edges move, so its depth changes by that edge's shift.", "At a charge of +2, it has 5 S at 2.53 to 2.81 Å and 1 Mo at 3.08 Å, where Cu had 4 S at 2.29 Å and 2 Mo at 2.68 Å (of which 1 Mo is now 3.50 Å away and 1 S is now 3.29 Å away), and lies 1.8 Å off the site, and 2 S atoms have moved 0.7 to 0.8 Å off their sites. At a charge of +1, with one unpaired electron and 59% of the atoms' spin on one Mo, it has 6 S at 2.56 to 3.09 Å, 1 Mo at 3.01 Å and 1 Cu at 3.12 Å, where Cu had 4 S at 2.29 Å and 2 Mo at 2.68 Å (of which 1 Mo is now 3.41 Å away), and lies 1.7 Å off the site, and 2 S atoms have moved 0.7 to 0.9 Å off their sites. At a charge of 0, with two unpaired electrons and 60% of the atoms' spin on two Mo, it has 5 S at 2.55 to 2.89 Å and 1 Mo at 3.00 Å, where Cu had 4 S at 2.29 Å and 2 Mo at 2.68 Å (of which 1 Mo is now 3.22 Å away), and lies 1.4 Å off the site, and 2 S atoms have moved 0.8 to 1.0 Å off their sites.", "These energies put the crystal 75 meV per atom above its competing phases of other formulas, so it is taken as level with them, which narrows the chemical potentials' range or fixes them.", "At a charge of +2 the defect can capture an electron from the conduction-band bottom, which frees 1.17 eV. The atoms then move, by 2.6 amu^½ Å in mass-weighted distance, and give 0.13 eV to phonons, so the emission peaks at 1.05 eV. Of that relaxation, 0.03 eV is the correction for the cell's size, mostly for the ions' polarisation beyond it. The motion and its forces are only those within the cell. By the forces that set off that motion, the phonons' mean energy is 31 meV, and so the Huang–Rhys factor is 4.0. That makes the band 0.15 eV wide at half its height in the cold, and 0.20 eV at 300 K. The two states' parabolas cross 2.2 eV up, which is the classical barrier to capture without light. Any error in HSE06's gap passes into these energies. Stiff modes rule the phonons' mean energy, so the Huang–Rhys factor is a lower bound. This isn't the light of a transition within Tm's own d or f shells, which wasn't calculated. In our tests in GaN, this method's emission peaks were 0.15 to 0.9 eV too low.", "The 4f electrons of Tm are held in the core, so any band edge, level or trapping that they would bring is left out. No run was made at a negative charge, since the search stops where PBEsol shows no level of the defect's own for more electrons, so such a state isn't ruled out.", "No growth is in equilibrium with so unstable a crystal. Its own atoms' chemical potentials are on average 0.08 eV higher than those that are used, and one element's may be many times that, which would shift the formation energies, but not the levels.", "The remaining notes are on the crystal's structure and ground state.", "Another structure of this formula, one built by analogy with a form of Cu₂WS₄, in space group I-42m, lies 7 meV per atom below the crystal."]}, "run_times": {"this_property": ["Our DFT code, r²SCAN single point, 2 runs (7 atoms): 6 s (54 k-points) and 12 s (250 k-points) on 4 vCPUs (AMD EPYC).", "Our DFT code, r²SCAN single point with band energies, 2 runs (7 atoms, 54 k-points): 8 s (bands at 62 k-points) and 10 s (bands at 24 k-points) on 4 vCPUs (AMD EPYC).", "Our DFT code, HSE06 single point with band energies (7 atoms, 108 k-points, bands at 7 k-points): 61 s on 16 vCPUs (AMD EPYC).", "Our DFT code, r²SCAN single point with band energies (7 atoms, 128 k-points, bands at 4 k-points): 7 s on 4 vCPUs (Intel Xeon).", "Our DFT code, r²SCAN DFPT Γ-point phonons, permittivity and Born charges with their ground state (7 atoms, 96 k-points, further k-points of its own for the field's response): 15 s on 16 vCPUs (AMD EPYC).", "pydefect, finite-size charge corrections, 11 runs: 2 to 3 s each on 4 vCPUs (AMD EPYC), summing to 27 s.", "Its runs, timed or not, include those on the perfect crystal, and any on an element, but not those behind its hull of competing phases."]}}